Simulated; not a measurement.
{"formula": "Sr3Ca2Rh2", "space_group": "C2/m", "property": "relaxed structure and formation energy", "method": {"name": "r²SCAN", "program": "dft", "known_error": "On alloys and other crystals with few anions or none in our tests, it missed measured formation enthalpies by 0.05 eV per atom and volumes by 1.5% on average. Its competing phases and elements may have used any of our builds. Put on one zero, their energies agreed within 0.13 meV per atom in nine of ten, but about one magnetic run in fifty ended in another state."}, "notes": ["A learned potential took the relaxation's first steps, and DFT finished it. No distortion of lower symmetry was looked for, except any that an order of spins or orbitals brings, so the crystal may be unstable against one.", "The hull is built from a list of measured and predicted phases of these elements, in the same method. Most of those were relaxed by a learned potential and then loosely by DFT, which in a few left the potential's cell as it was.", "In our tests the cohesive energies of 22 transition metals missed by 0.4 eV per atom on average, and a compound carries its elements' errors in proportion.", "The states at the Fermi level are averaged over about 0.1 eV.", "A label such as Sr1 counts that element's sites, in the structure's order.", "The formation energy is relative to fcc Sr (ferromagnetic in r²SCAN, unlike the real metal; the moments lower that metal by about 8 meV per Sr atom), fcc Ca and fcc Rh.", "Our list of phases has no other structure of this formula, so none was compared."], "values": {"formation_energy_eV_per_atom": -0.211, "energy_above_hull_meV_per_atom": 52, "cohesive_energy_eV_per_atom": 3.13, "band_gap_eV": 0.0, "states_at_fermi_level_per_eV_per_atom": 0.5, "unenhanced_sommerfeld_coefficient_mJ_per_K2_per_mol_of_atoms": 1.18, "density_g_per_cm3": 4.03, "volume_Å3_per_atom": 32.28, "magnetic_order": "none", "dimensions_of_bonding": 3, "is_polar": false, "nearest_neighbours_Å": {"Ca–Rh": 2.83, "Sr–Rh": 3.1}, "neighbours": {"Sr1": "4 Rh at 3.22 Å, 2 Sr at 3.56 Å and 6 Ca (4 at 3.88 and 2 at 3.93 Å)", "Sr2": "3 Rh (2 at 3.10 and 1 at 3.29 Å), 4 Sr (1 at 3.56, 2 at 3.68 and 1 at 3.98 Å) and 3 Ca (2 at 3.91 and 1 at 3.95 Å)", "Ca": "3 Rh (2 at 2.83 and 1 at 3.32 Å, the nearest two 94° apart), 2 Ca at 3.52 Å and 6 Sr at 3.88 to 3.95 Å", "Rh": "3 Ca (2 at 2.83 and 1 at 3.32 Å) and 5 Sr (2 at 3.10, 2 at 3.22 and 1 at 3.29 Å)"}, "lowest_mixture_of_other_formulas": [{"formula": "Sr6Rh", "space_group": "Pnma", "share_of_atoms": 0.5, "formation_energy_eV_per_atom": -0.149, "structure_is_from": "Alexandria"}, {"formula": "Ca5Rh2", "space_group": "C2/c", "share_of_atoms": 0.312, "formation_energy_eV_per_atom": -0.333, "structure_is_from": "Alexandria"}, {"formula": "CaRh2", "space_group": "P6_3/mmc", "share_of_atoms": 0.188, "formation_energy_eV_per_atom": -0.448, "structure_is_by_analogy": true}], "energy_above_that_mixture_meV_per_atom": 52}, "structure": {"cell": {"a": 13.309, "b": 4.135, "c": 8.768, "beta": 110.53}, "sites": [["Sr", "2a", 0, 0, 0], ["Sr", "4i", 0.1278, 0, 0.4315], ["Ca", "4i", 0.3151, 0, 0.1685], ["Rh", "4i", 0.3184, 0, 0.7919]], "relaxed_in": "r²SCAN", "before_relaxation": {"source": "a calculated one from the Alexandria database", "space_group": "C2/m", "cell": {"a": 13.294, "b": 4.149, "c": 8.803, "beta": 110.55}, "sites": [["Sr", "2a", 0, 0, 0], ["Sr", "4i", 0.1277, 0, 0.4334], ["Ca", "4i", 0.3172, 0, 0.1686], ["Rh", "4i", 0.3188, 0, 0.7918]]}}, "notes_on_the_results": {"notes": ["No moments survive from a start with parallel spins."]}, "run_times": {"relaxation_and_ground_state": ["The learned potential PET-MAD, first guess at the structure, which DFT may not use (7 atoms): 20 s on 4 vCPUs (Intel Xeon).", "r²SCAN single point, 3 runs (7 atoms): from 10 s (144 k-points, light settings) to 28 s (48 k-points, spin-polarised) on 4 vCPUs (AMD EPYC), summing to 55 s.", "r²SCAN single point (7 atoms, 441 k-points): 10 s on 16 vCPUs (AMD EPYC).", "r²SCAN relaxation (7 atoms, 200 k-points, 5 steps): 11 s on 16 vCPUs (AMD EPYC).", "r²SCAN single point with band energies (7 atoms, 225 k-points, bands at 282 k-points): 12 s on 16 vCPUs (AMD EPYC).", "Together these used 14 vCPU-minutes."]}}